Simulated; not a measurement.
{"material": "amorphous Ga₀.₉Nb₀.₁O₁.₆ on Si", "family": "amorphous insulators on silicon, germanium and other cubic channels", "design": {"channel": "Si", "host": "Ga", "guest": "Nb", "share": 0.1, "nitrogen": 0}, "what": "one periodic stack of amorphous Ga₀.₉Nb₀.₁O₁.₆ and Si(001), with two interfaces", "formula": "Ga45Nb5O96Si88", "method": "A stack is periodic, with two abrupt interfaces on Si(001), and has no native oxide, interlayer, hydrogen or fixed charge. The insulator has just enough extra anions to take the electrons of the faces' cut bonds. The insulator was melted and quenched between the faces by the learned potential PET-MAD, with every mass set to 25 u, under restraints that keep the channel whole, its back bonds free of anions, the anions apart and the film unpolarised. Then r²SCAN relaxed it for up to about eight steps at one k-point, with the channel's inner planes held, and lined up the two sides by the potentials at their atoms. The insulator's edges are medians over 6 cells of the glass alone, which PET-MAD quenched and r²SCAN relaxed. They are from PBE0 with 1/ε∞ of exact exchange, in one snapshot of PET-MAD's zero-point and 300 K vibrations. The channel's edges are HSE06's at r²SCAN's lattice, with the valence edge raised as spin–orbit coupling raises r²SCAN's. The code is our DFT code, but for the channel's lattice and spin–orbit shift and the glass's ε∞, which are VASP's.", "check_against_measurements": {"summary": "This method failed its check, against internal photoemission from one group on 12 channels and photoemission from seven groups on silicon. Between channels, a change in the insulator's conduction edge over the channel's valence edge was 0.68 eV off (root mean square), where 0.5 was allowed and predicting no change gives 0.70. A change of insulator was 0.69 eV off for electrons, against 0.64, and 0.87 for holes, against 0.92. Without silica, both were about twice as far off as predicting no change. Against internal photoemission, the conduction edges of insulators other than silica lay 0.5 eV too low on silicon, on average, and 0.5 eV too high on germanium. Barriers for holes were 0.7 eV too high on average, and Al₂O₃'s and HfO₂'s on silicon 0.9 to 2.3 eV too high. Nine of the alloy channels weren't compared, SiGe among them. The channel's gap, which the barrier for electrons subtracts, is unchecked, as are the density, the permittivity and the bonds.", "properties": {}}, "caveats": ["The potential feels no long-range field, and it sets where the ions near the interface end up, and so the interface's dipole. Melting eight pairs again in r²SCAN moved their mean barriers by up to 0.7 eV, and the standard errors leave that out.", "A stack has a gap if r²SCAN gives it over 0.3 eV at its one k-point. The others are averaged in, and the mean is unsound if they are the majority.", "By our own rule, a cell is partly crystallised if its cations' strongest Bragg peak is over half a perfect crystal's. Glassy ones have 0.15 to 0.4 of it, and some lie between.", "The hybrid's gaps of these glasses can miss those of real films by about 2 eV either way. Silica's is 9.9 eV against a measured 8.9 (Afanas'ev and Stesmans, 2000)."], "this_stack": {"electron_barrier_ev": null, "hole_barrier_ev": null, "r2scan_gap_at_one_k_point_ev": 0.009}, "mean_of_all_stacks": {"electron_barrier_ev": null, "hole_barrier_ev": null, "percent_with_a_gap": 10.0}, "partly_crystallised": false, "strongest_bragg_peak_of_the_cations": 0.169, "mean_atom_of_the_channel_faces": {"bonds_to_insulator_anions": 2.0, "bonds_to_insulator_cations": 0.0, "bonds_along_the_face": 0.0, "share_with_under_four_bonds": 0.0}, "largest_force_left_ev_angstrom": 0.099, "quench_ps": 14.7, "structure_from_learned_potential": {"lattice_angstrom": [[10.88, 0.0, 0.0], [0.0, 10.88, 0.0], [0.0, 0.0, 32.704]], "sites_fractional": [["Si", 0.9848, 0.9869, 0.415], ["Si", 0.2701, 0.2889, 0.4218], ["Si", 0.0324, 0.5241, 0.4199], ["Si", 0.2437, 0.7252, 0.4149], ["Si", 0.5189, 0.0234, 0.423], ["Si", 0.727, 0.2327, 0.4233], ["Si", 0.4884, 0.4863, 0.4185], ["Si", 0.785, 0.7762, 0.418], ["Si", 0.1295, 0.381, 0.3751], ["Si", 0.3737, 0.1306, 0.3806], ["Si", 0.1306, 0.8748, 0.3759], ["Si", 0.3816, 0.6209, 0.3727], ["Si", 0.6296, 0.3751, 0.3775], ["Si", 0.8708, 0.1299, 0.3767], ["Si", 0.6274, 0.8789, 0.3788], ["Si", 0.8839, 0.6271, 0.377], ["Si", 0.0004, 0.2522, 0.3348], ["Si", 0.2537, 0.0044, 0.3353], ["Si", 0.0043, 0.7513, 0.3332], ["Si", 0.2522, 0.5006, 0.3317], ["Si", 0.5002, 0.251, 0.3352], ["Si", 0.7491, 0.0022, 0.334], ["Si", 0.505, 0.7542, 0.3342], ["Si", 0.7537, 0.5017, 0.3352], ["Si", 0.125, 0.125, 0.2911], ["Si", 0.375, 0.375, 0.2911], ["Si", 0.125, 0.625, 0.2911], ["Si", 0.375, 0.875, 0.2911], ["Si", 0.625, 0.125, 0.2911], ["Si", 0.875, 0.375, 0.2911], ["Si", 0.625, 0.625, 0.2911], ["Si", 0.875, 0.875, 0.2911], ["Si", 0.0, 0.0, 0.2495], ["Si", 0.25, 0.25, 0.2495], ["Si", 0.0, 0.5, 0.2495], ["Si", 0.25, 0.75, 0.2495], ["Si", 0.5, 0.0, 0.2495], ["Si", 0.75, 0.25, 0.2495], ["Si", 0.5, 0.5, 0.2495], ["Si", 0.75, 0.75, 0.2495], ["Si", 0.125, 0.375, 0.2079], ["Si", 0.375, 0.125, 0.2079], ["Si", 0.125, 0.875, 0.2079], ["Si", 0.375, 0.625, 0.2079], ["Si", 0.625, 0.375, 0.2079], ["Si", 0.875, 0.125, 0.2079], ["Si", 0.625, 0.875, 0.2079], ["Si", 0.875, 0.625, 0.2079], ["Si", 0.0, 0.25, 0.1663], ["Si", 0.25, 0.0, 0.1663], ["Si", 0.0, 0.75, 0.1663], ["Si", 0.25, 0.5, 0.1663], ["Si", 0.5, 0.25, 0.1663], ["Si", 0.75, 0.0, 0.1663], ["Si", 0.5, 0.75, 0.1663], ["Si", 0.75, 0.5, 0.1663], ["Si", 0.125, 0.125, 0.1248], ["Si", 0.375, 0.375, 0.1248], ["Si", 0.125, 0.625, 0.1248], ["Si", 0.375, 0.875, 0.1248], ["Si", 0.625, 0.125, 0.1248], ["Si", 0.875, 0.375, 0.1248], ["Si", 0.625, 0.625, 0.1248], ["Si", 0.875, 0.875, 0.1248], ["Si", 0.9992, 0.0038, 0.0837], ["Si", 0.2442, 0.253, 0.0837], ["Si", 0.9979, 0.5025, 0.082], ["Si", 0.2514, 0.7448, 0.0836], ["Si", 0.4983, 0.0068, 0.0851], ["Si", 0.7467, 0.2515, 0.082], ["Si", 0.4995, 0.503, 0.0814], ["Si", 0.7452, 0.7519, 0.0835], ["Si", 0.122, 0.3744, 0.04], ["Si", 0.3713, 0.1286, 0.0445], ["Si", 0.1241, 0.8722, 0.0456], ["Si", 0.3747, 0.6282, 0.0381], ["Si", 0.6216, 0.376, 0.039], ["Si", 0.8769, 0.1292, 0.0409], ["Si", 0.6242, 0.8874, 0.0442], ["Si", 0.8643, 0.6243, 0.0414], ["Si", 0.9752, 0.273, 0.9975], ["Si", 0.2638, 0.9829, 0.0063], ["Si", 0.9762, 0.7718, 0.0059], ["Si", 0.2667, 0.4759, 0.9987], ["Si", 0.4726, 0.2665, 0.0006], ["Si", 0.7724, 0.9849, 0.0011], ["Si", 0.4796, 0.7894, 0.0031], ["Si", 0.7636, 0.4822, 0.9962], ["O", 0.0488, 0.059, 0.4517], ["Ga", 0.543, 0.2767, 0.5882], ["Ga", 0.0356, 0.089, 0.5052], ["O", 0.8625, 0.5887, 0.6123], ["Ga", 0.2515, 0.1518, 0.5689], ["O", 0.705, 0.6088, 0.5421], ["O", 0.7343, 0.4721, 0.857], ["O", 0.4234, 0.8315, 0.8423], ["O", 0.9005, 0.4993, 0.7013], ["O", 0.1184, 0.7286, 0.5709], ["O", 0.0669, 0.7041, 0.8839], ["O", 0.8317, 0.0759, 0.6761], ["O", 0.0655, 0.4398, 0.8822], ["Nb", 0.0382, 0.4444, 0.7329], ["Ga", 0.7644, 0.9396, 0.7003], ["O", 0.3715, 0.2671, 0.5811], ["Ga", 0.401, 0.9609, 0.8785], ["O", 0.8521, 0.097, 0.5213], ["Ga", 0.5445, 0.2386, 0.6936], ["O", 0.0005, 0.4639, 0.4639], ["O", 0.8847, 0.8833, 0.4304], ["O", 0.1893, 0.3111, 0.8162], ["Ga", 0.1341, 0.76, 0.6912], ["O", 0.8359, 0.7849, 0.7083], ["O", 0.5364, 0.5381, 0.4621], ["O", 0.5978, 0.441, 0.6025], ["O", 0.7324, 0.0291, 0.9555], ["O", 0.3515, 0.5629, 0.579], ["Ga", 0.0279, 0.2829, 0.9002], ["O", 0.1828, 0.4803, 0.5366], ["Ga", 0.7168, 0.5763, 0.8994], ["O", 0.4005, 0.3044, 0.7104], ["O", 0.2054, 0.0625, 0.525], ["O", 0.1856, 0.0552, 0.9721], ["O", 0.352, 0.4254, 0.6432], ["O", 0.7758, 0.9583, 0.757], ["O", 0.6251, 0.1257, 0.4337], ["Ga", 0.2481, 0.9861, 0.6525], ["Ga", 0.786, 0.7643, 0.7635], ["Ga", 0.9497, 0.7891, 0.9179], ["O", 0.465, 0.5706, 0.8182], ["Ga", 0.243, 0.6436, 0.5433], ["O", 0.3943, 0.9048, 0.7553], ["Ga", 0.4753, 0.5566, 0.6172], ["O", 0.9617, 0.3444, 0.7704], ["O", 0.0276, 0.7221, 0.9623], ["Ga", 0.1078, 0.379, 0.4959], ["O", 0.0095, 0.7308, 0.6543], ["O", 0.1428, 0.3372, 0.7076], ["O", 0.2513, 0.9229, 0.8992], ["O", 0.8744, 0.382, 0.9914], ["O", 0.519, 0.1963, 0.9605], ["Ga", 0.6883, 0.0928, 0.7727], ["Ga", 0.5337, 0.1798, 0.834], ["Ga", 0.7536, 0.4926, 0.5795], ["O", 0.9213, 0.2747, 0.8545], ["O", 0.5838, 0.6783, 0.8864], ["O", 0.0133, 0.9295, 0.5333], ["O", 0.1054, 0.6234, 0.7257], ["O", 0.7496, 0.7133, 0.4607], ["O", 0.3834, 0.1136, 0.8543], ["Ga", 0.5993, 0.5867, 0.785], ["Ga", 0.2524, 0.2002, 0.71], ["O", 0.7612, 0.5817, 0.7661], ["O", 0.6993, 0.3211, 0.7019], ["O", 0.8761, 0.878, 0.9908], ["Ga", 0.171, 0.9044, 0.5522], ["Ga", 0.2284, 0.9616, 0.7662], ["O", 0.248, 0.1266, 0.7609], ["O", 0.0334, 0.2543, 0.526], ["O", 0.3697, 0.8863, 0.9896], ["O", 0.8275, 0.3485, 0.562], ["Ga", 0.2246, 0.1492, 0.832], ["O", 0.3675, 0.0766, 0.6814], ["O", 0.5663, 0.7513, 0.9657], ["O", 0.7673, 0.2911, 0.4667], ["O", 0.6406, 0.2065, 0.88], ["O", 0.759, 0.8736, 0.5822], ["O", 0.0046, 0.2253, 0.9511], ["O", 0.6222, 0.761, 0.7839], ["Nb", 0.3303, 0.4329, 0.8072], ["Ga", 0.6305, 0.8123, 0.9192], ["Ga", 0.9864, 0.1201, 0.651], ["O", 0.6862, 0.2366, 0.8024], ["Ga", 0.4077, 0.4788, 0.7082], ["O", 0.3267, 0.7561, 0.454], ["O", 0.9255, 0.7626, 0.797], ["Ga", 0.7184, 0.4854, 0.7184], ["O", 0.6126, 0.2094, 0.5452], ["Nb", 0.2444, 0.4182, 0.5995], ["O", 0.2997, 0.8042, 0.5328], ["Ga", 0.616, 0.1115, 0.9265], ["O", 0.2748, 0.5078, 0.8563], ["O", 0.5782, 0.0252, 0.8108], ["O", 0.0701, 0.5287, 0.7937], ["O", 0.3036, 0.4932, 0.7546], ["O", 0.1423, 0.2656, 0.597], ["Ga", 0.4141, 0.8399, 0.4914], ["O", 0.9179, 0.2786, 0.6402], ["O", 0.1223, 0.8475, 0.7431], ["O", 0.2684, 0.8325, 0.6719], ["O", 0.1171, 0.5074, 0.6213], ["O", 0.3714, 0.3726, 0.9879], ["Ga", 0.0241, 0.6407, 0.6048], ["O", 0.5627, 0.7101, 0.6112], ["Ga", 0.5085, 0.878, 0.7967], ["O", 0.5841, 0.1021, 0.726], ["O", 0.1362, 0.63, 0.4309], ["O", 0.4668, 0.9769, 0.4665], ["Ga", 0.1359, 0.0366, 0.9207], ["O", 0.3191, 0.6776, 0.9041], ["Ga", 0.7547, 0.2359, 0.519], ["O", 0.699, 0.6066, 0.6774], ["Ga", 0.6491, 0.7626, 0.5646], ["O", 0.0141, 0.9344, 0.8969], ["Ga", 0.7649, 0.2335, 0.6571], ["O", 0.1304, 0.0911, 0.6778], ["O", 0.1998, 0.5134, 0.9548], ["Ga", 0.7547, 0.3079, 0.8497], ["O", 0.5975, 0.8771, 0.6895], ["O", 0.4459, 0.6127, 0.6735], ["Ga", 0.0281, 0.3821, 0.8235], ["Ga", 0.4321, 0.6702, 0.8627], ["O", 0.1915, 0.7508, 0.8182], ["O", 0.5481, 0.7656, 0.5175], ["Ga", 0.1399, 0.8614, 0.8598], ["O", 0.5539, 0.4927, 0.74], ["O", 0.171, 0.9889, 0.8203], ["Ga", 0.8698, 0.9752, 0.5599], ["O", 0.7187, 0.5178, 0.9511], ["O", 0.1461, 0.1684, 0.8852], ["Nb", 0.076, 0.7044, 0.7809], ["Nb", 0.1798, 0.5781, 0.9014], ["Ga", 0.5778, 0.7215, 0.6676], ["O", 0.2075, 0.277, 0.4663], ["O", 0.6016, 0.2061, 0.6398], ["Ga", 0.472, 0.9776, 0.7105], ["O", 0.9552, 0.0854, 0.5968], ["O", 0.4454, 0.3145, 0.8138], ["O", 0.2401, 0.9995, 0.5979], ["O", 0.7899, 0.7444, 0.9094], ["Ga", 0.8635, 0.6482, 0.6697], ["Ga", 0.6348, 0.6382, 0.4899], ["O", 0.5488, 0.9606, 0.9065], ["O", 0.384, 0.3846, 0.43], ["Ga", 0.9677, 0.2576, 0.5797]]}, "structure_after_r2scan": {"lattice_angstrom": [[10.88, 0.0, 0.0], [0.0, 10.88, 0.0], [0.0, 0.0, 32.704]], "sites_fractional": [["Si", 0.9802, 0.9835, 0.4129], ["Si", 0.2676, 0.2869, 0.4193], ["Si", 0.031, 0.5235, 0.4175], ["Si", 0.2423, 0.724, 0.4121], ["Si", 0.5155, 0.0203, 0.4212], ["Si", 0.7242, 0.2298, 0.4209], ["Si", 0.4856, 0.4855, 0.4167], ["Si", 0.778, 0.7741, 0.4165], ["Si", 0.1267, 0.3792, 0.3736], ["Si", 0.3709, 0.1286, 0.3797], ["Si", 0.1289, 0.8745, 0.3747], ["Si", 0.3805, 0.6195, 0.3709], ["Si", 0.6278, 0.3746, 0.3765], ["Si", 0.869, 0.1293, 0.3753], ["Si", 0.6232, 0.8771, 0.3775], ["Si", 0.88, 0.6252, 0.3764], ["Si", 0.9989, 0.2507, 0.3338], ["Si", 0.2525, 0.0032, 0.3344], ["Si", 0.0023, 0.7497, 0.3332], ["Si", 0.2507, 0.4988, 0.3311], ["Si", 0.4985, 0.2496, 0.3349], ["Si", 0.7472, 0.0006, 0.3336], ["Si", 0.5036, 0.753, 0.3332], ["Si", 0.7523, 0.5004, 0.3345], ["Si", 0.125, 0.125, 0.2911], ["Si", 0.375, 0.375, 0.2911], ["Si", 0.125, 0.625, 0.2911], ["Si", 0.375, 0.875, 0.2911], ["Si", 0.625, 0.125, 0.2911], ["Si", 0.875, 0.375, 0.2911], ["Si", 0.625, 0.625, 0.2911], ["Si", 0.875, 0.875, 0.2911], ["Si", 0.0, 0.0, 0.2495], ["Si", 0.25, 0.25, 0.2495], ["Si", 0.0, 0.5, 0.2495], ["Si", 0.25, 0.75, 0.2495], ["Si", 0.5, 0.0, 0.2495], ["Si", 0.75, 0.25, 0.2495], ["Si", 0.5, 0.5, 0.2495], ["Si", 0.75, 0.75, 0.2495], ["Si", 0.125, 0.375, 0.2079], ["Si", 0.375, 0.125, 0.2079], ["Si", 0.125, 0.875, 0.2079], ["Si", 0.375, 0.625, 0.2079], ["Si", 0.625, 0.375, 0.2079], ["Si", 0.875, 0.125, 0.2079], ["Si", 0.625, 0.875, 0.2079], ["Si", 0.875, 0.625, 0.2079], ["Si", 0.0, 0.25, 0.1663], ["Si", 0.25, 0.0, 0.1663], ["Si", 0.0, 0.75, 0.1663], ["Si", 0.25, 0.5, 0.1663], ["Si", 0.5, 0.25, 0.1663], ["Si", 0.75, 0.0, 0.1663], ["Si", 0.5, 0.75, 0.1663], ["Si", 0.75, 0.5, 0.1663], ["Si", 0.125, 0.125, 0.1248], ["Si", 0.375, 0.375, 0.1248], ["Si", 0.125, 0.625, 0.1248], ["Si", 0.375, 0.875, 0.1248], ["Si", 0.625, 0.125, 0.1248], ["Si", 0.875, 0.375, 0.1248], ["Si", 0.625, 0.625, 0.1248], ["Si", 0.875, 0.875, 0.1248], ["Si", 0.9997, 0.0009, 0.0826], ["Si", 0.2465, 0.25, 0.0836], ["Si", 0.999, 0.4995, 0.0814], ["Si", 0.2513, 0.7445, 0.0832], ["Si", 0.5029, 0.0037, 0.0844], ["Si", 0.7474, 0.2497, 0.081], ["Si", 0.5009, 0.5025, 0.0811], ["Si", 0.7494, 0.7475, 0.0828], ["Si", 0.1215, 0.3686, 0.0394], ["Si", 0.3757, 0.127, 0.0442], ["Si", 0.1264, 0.871, 0.0434], ["Si", 0.3736, 0.6254, 0.0378], ["Si", 0.624, 0.3773, 0.0378], ["Si", 0.8726, 0.1214, 0.0384], ["Si", 0.6268, 0.8794, 0.043], ["Si", 0.867, 0.6194, 0.0387], ["Si", 0.9725, 0.2674, 0.9973], ["Si", 0.2683, 0.9841, 0.0053], ["Si", 0.9858, 0.7612, 0.0031], ["Si", 0.2682, 0.4703, 0.9992], ["Si", 0.4753, 0.267, 0.0006], ["Si", 0.7746, 0.9689, 0.9978], ["Si", 0.4778, 0.7859, 0.0024], ["Si", 0.7653, 0.4784, 0.9925], ["O", 0.0407, 0.0547, 0.4503], ["Ga", 0.5297, 0.2731, 0.5856], ["Ga", 0.0194, 0.0793, 0.5038], ["O", 0.8518, 0.5837, 0.6122], ["Ga", 0.2395, 0.1398, 0.5661], ["O", 0.6962, 0.6085, 0.5416], ["O", 0.6968, 0.4882, 0.8498], ["O", 0.4072, 0.8372, 0.8427], ["O", 0.8891, 0.495, 0.7016], ["O", 0.1071, 0.7203, 0.5702], ["O", 0.0506, 0.7175, 0.8816], ["O", 0.8132, 0.0743, 0.6737], ["O", 0.0477, 0.4527, 0.886], ["Nb", 0.0257, 0.4484, 0.7346], ["Ga", 0.7467, 0.9367, 0.6986], ["O", 0.3604, 0.2562, 0.5736], ["Ga", 0.3856, 0.9663, 0.8792], ["O", 0.8382, 0.0897, 0.5188], ["Ga", 0.5263, 0.2404, 0.6909], ["O", 0.9973, 0.4615, 0.461], ["O", 0.8792, 0.8805, 0.4273], ["O", 0.1758, 0.3187, 0.8184], ["Ga", 0.1214, 0.7608, 0.6924], ["O", 0.8212, 0.783, 0.7074], ["O", 0.5335, 0.5368, 0.4603], ["O", 0.5891, 0.4365, 0.5987], ["O", 0.7205, 0.9982, 0.951], ["O", 0.3466, 0.5601, 0.5749], ["Ga", 0.0128, 0.2935, 0.9022], ["O", 0.1792, 0.4734, 0.5326], ["Ga", 0.7028, 0.5895, 0.8977], ["O", 0.3859, 0.3144, 0.7079], ["O", 0.1884, 0.0507, 0.5229], ["O", 0.1959, 0.063, 0.9711], ["O", 0.3533, 0.4122, 0.6325], ["O", 0.7544, 0.9582, 0.7549], ["O", 0.6232, 0.1217, 0.4304], ["Ga", 0.2341, 0.9878, 0.6516], ["Ga", 0.7715, 0.7652, 0.7637], ["Ga", 0.9395, 0.7991, 0.9198], ["O", 0.4541, 0.5733, 0.8238], ["Ga", 0.234, 0.6398, 0.5422], ["O", 0.3823, 0.9059, 0.7563], ["Ga", 0.4621, 0.5447, 0.6173], ["O", 0.9533, 0.3472, 0.7726], ["O", 0.0344, 0.7095, 0.958], ["Ga", 0.0993, 0.3698, 0.4927], ["O", 0.0002, 0.7201, 0.6548], ["O", 0.1297, 0.3432, 0.7081], ["O", 0.2343, 0.9357, 0.8989], ["O", 0.875, 0.3764, 0.9851], ["O", 0.5298, 0.1997, 0.9607], ["Ga", 0.6711, 0.0959, 0.771], ["Ga", 0.5194, 0.1811, 0.8342], ["Ga", 0.7448, 0.4887, 0.5783], ["O", 0.9012, 0.2964, 0.8568], ["O", 0.575, 0.6952, 0.8857], ["O", 0.9955, 0.9193, 0.5323], ["O", 0.0925, 0.626, 0.7276], ["O", 0.7376, 0.7167, 0.4594], ["O", 0.3681, 0.1168, 0.8534], ["Ga", 0.6123, 0.5728, 0.7989], ["Ga", 0.2378, 0.2058, 0.709], ["O", 0.7617, 0.5828, 0.7677], ["O", 0.6805, 0.3267, 0.6994], ["O", 0.885, 0.8672, 0.9838], ["Ga", 0.1537, 0.8947, 0.5513], ["Ga", 0.2159, 0.9654, 0.7673], ["O", 0.2351, 0.1294, 0.7587], ["O", 0.0196, 0.2474, 0.5221], ["O", 0.3723, 0.8865, 0.9874], ["O", 0.8221, 0.3491, 0.5581], ["Ga", 0.208, 0.1564, 0.8338], ["O", 0.3543, 0.0795, 0.6799], ["O", 0.5607, 0.7472, 0.9637], ["O", 0.7639, 0.2878, 0.4643], ["O", 0.6317, 0.2094, 0.879], ["O", 0.74, 0.8717, 0.5812], ["O", 0.0015, 0.2122, 0.9506], ["O", 0.6144, 0.7541, 0.7887], ["Nb", 0.3196, 0.4431, 0.8138], ["Ga", 0.6288, 0.8274, 0.9211], ["Ga", 0.9679, 0.1169, 0.6492], ["O", 0.6712, 0.2409, 0.8008], ["Ga", 0.4096, 0.4831, 0.7191], ["O", 0.3307, 0.7558, 0.4496], ["O", 0.9131, 0.7739, 0.7962], ["Ga", 0.7077, 0.4856, 0.7219], ["O", 0.6052, 0.2086, 0.5429], ["Nb", 0.2371, 0.4088, 0.5918], ["O", 0.2811, 0.7994, 0.5281], ["Ga", 0.6134, 0.1093, 0.9255], ["O", 0.2492, 0.5209, 0.8594], ["O", 0.5622, 0.0287, 0.8091], ["O", 0.0522, 0.5364, 0.7949], ["O", 0.2933, 0.4988, 0.7605], ["O", 0.1318, 0.2574, 0.5921], ["Ga", 0.4045, 0.8396, 0.49], ["O", 0.9014, 0.2751, 0.6371], ["O", 0.1103, 0.8518, 0.7428], ["O", 0.2527, 0.8327, 0.6703], ["O", 0.1107, 0.4956, 0.6162], ["O", 0.3729, 0.3697, 0.9853], ["Ga", 0.0164, 0.6316, 0.6057], ["O", 0.547, 0.7001, 0.6127], ["Ga", 0.4993, 0.8744, 0.7977], ["O", 0.5674, 0.1057, 0.724], ["O", 0.1352, 0.6289, 0.4279], ["O", 0.4638, 0.9743, 0.4649], ["Ga", 0.1189, 0.0513, 0.9234], ["O", 0.301, 0.6865, 0.9059], ["Ga", 0.7472, 0.2336, 0.5167], ["O", 0.6851, 0.6009, 0.679], ["Ga", 0.6318, 0.7561, 0.5659], ["O", 0.9999, 0.9462, 0.8995], ["Ga", 0.7487, 0.2352, 0.6563], ["O", 0.1163, 0.0966, 0.6743], ["O", 0.1979, 0.511, 0.9563], ["Ga", 0.7353, 0.3173, 0.8474], ["O", 0.5786, 0.8737, 0.6884], ["O", 0.4352, 0.5958, 0.6765], ["Ga", 0.0171, 0.3933, 0.8258], ["Ga", 0.4188, 0.6803, 0.866], ["O", 0.1793, 0.7649, 0.8177], ["O", 0.5351, 0.7633, 0.5177], ["Ga", 0.1232, 0.8732, 0.8607], ["O", 0.5534, 0.4909, 0.7498], ["O", 0.1513, 0.9991, 0.8199], ["Ga", 0.8531, 0.9702, 0.5588], ["O", 0.7208, 0.511, 0.946], ["O", 0.1268, 0.1772, 0.8847], ["Nb", 0.0628, 0.7118, 0.7823], ["Nb", 0.158, 0.5931, 0.9069], ["Ga", 0.56, 0.7132, 0.6696], ["O", 0.204, 0.2725, 0.4635], ["O", 0.5862, 0.2066, 0.6376], ["Ga", 0.4559, 0.9781, 0.7106], ["O", 0.9418, 0.0813, 0.5944], ["O", 0.4333, 0.3215, 0.8178], ["O", 0.2284, 0.9908, 0.5963], ["O", 0.7829, 0.7495, 0.9085], ["Ga", 0.8493, 0.6434, 0.6699], ["Ga", 0.6259, 0.6395, 0.4897], ["O", 0.5367, 0.9674, 0.9044], ["O", 0.3803, 0.3837, 0.4266], ["Ga", 0.9577, 0.2537, 0.5771]]}, "definitions": "The barrier for holes is the channel's valence edge less the insulator's, and that for electrons is the insulator's conduction edge less the channel's. By our own rule, the glass's valence edge passes over one filled level for every 20 anions, which in oxides usually puts it 0.2 to 0.7 eV under the highest, and with nitrogen can put it further. Its conduction edge passes over up to as many empty levels that are spread over fewer than ten atoms.", "notes_on_the_results": {"why_null": "Most of this design's stacks have no gap, so charge can cross their interfaces and pin the line-up. The mean barriers are left null, as are those of each stack with no gap."}, "run_times": ["r²SCAN and HSE06 on the channel's crystal in our DFT code (8 atoms): 26 s on 16 vCPUs (Intel Xeon).", "melt, quench and vibrations of the glass with PET-MAD, 6 runs (120 atoms): 2,551 to 3,313 s each on 4 vCPUs (AMD EPYC).", "r²SCAN relaxation of the glass in our DFT code, 6 runs (120 atoms): 232 to 789 s each on 16 vCPUs (AMD EPYC, Intel Xeon).", "levels of the glass in our DFT code, once with HSE06 and twice with dielectric-dependent PBE0, 6 runs (120 atoms): 422 to 808 s each on 16 vCPUs (AMD EPYC, Intel Xeon).", "melt and quench of the insulator on the channel with PET-MAD, 10 runs (234 atoms): 780 to 1,515 s each on 16 vCPUs (AMD EPYC, Intel Xeon).", "r²SCAN relaxation of the stack in our DFT code, 10 runs (234 atoms): 126 to 270 s each on 16 vCPUs (AMD EPYC, Intel Xeon)."]}